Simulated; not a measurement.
{"series": "dissociative adsorption, as the face changes (reaction: GaCl₃(g) → GaCl₂* + Cl*; crystal: InN; cover of the other sites: none)", "what_changes": "the face", "about": "These values are gathered from the members' own records, and the series may have further members that aren't given here. A pair of members is compared in the methods that have both. The methods disagree on it if two put it in opposite orders, each by more than any stated margin, and it's otherwise too close to tell if one is within that margin. Signs are counted likewise. A percentage is null where the mean size is within the margin. Agreement between methods doesn't show that they're right.", "quantities": [{"quantity": "the adsorption energy, in eV", "methods_and_checks": ["Plane-wave PAW DFT on slabs in the DFT code, with no zero-point terms. A learned potential proposed the structures, r²SCAN+rVV10 converged them, and any other method is a single point on those. This sort of step missed our check against measurements. Against 3 measured activation energies of hydrides' and HCl's sticking on Si(001) and Ge(001), with zero-point terms added and the lowest of our mechanisms for each, r²SCAN+rVV10 was off by 0.33 eV on average (98% of their mean size), and too low in each. On the same structures the error was 0.26 eV (77%) in HSE06-D3(BJ), 0.21 eV (62%) in rev-vdW-DF2, 0.19 eV (57%) in RPBE. An apparent activation energy of sticking is only a rough measure of the saddle's energy from the gas. RPBE has no dispersion term, so can put a state that dispersion binds, as it does a large adsorbed molecule, far too high. The methods' agreement is therefore also counted without it."], "members": [{"member": "(000-1)-2×2 with metal adatoms, at an adatom and the nearest rest atom (bare In and bare N)", "note": "Its own record lists a doubt. In its lowest product a bond of the surface's own has opened. In its lowest product a fragment is also bonded to a further atom of the surface, and other members may have missed such a form.", "r²SCAN+rVV10": -4.32, "HSE06-D3(BJ)": -4.7, "rev-vdW-DF2": -3.71, "RPBE": -2.71}, {"member": "(10-10), at two bonded surface atoms (bare In and bare N)", "note": "In its lowest product a fragment is also bonded to a further atom of the surface, and other members may have missed such a form.", "r²SCAN+rVV10": -3.61, "HSE06-D3(BJ)": -3.8, "rev-vdW-DF2": -3.13, "RPBE": -2.13}, {"member": "(11-20), at two bonded surface atoms (bare In and bare N)", "note": "Its own record lists a doubt. In its lowest product a bond of the surface's own has opened. In its lowest product a fragment is also bonded to a further atom of the surface, and other members may have missed such a form. Its reaction energy is for the product in which GaCl₂ goes to the N atom and Cl to the In atom, and its other values are for a path on which GaCl₂ goes to the In atom and Cl to the N atom.", "r²SCAN+rVV10": -3.64, "HSE06-D3(BJ)": -3.8, "rev-vdW-DF2": -3.11, "RPBE": -2.02}], "agreement": {"margin": 0.03, "all methods but RPBE": {"on_each_member's_sign": {"agree": 3, "disagree": 0}, "on_each_pair's_order": {"agree": 2, "disagree": 0, "too_close_to_tell": 1}}, "all methods": {"on_each_member's_sign": {"agree": 3, "disagree": 0}, "on_each_pair's_order": {"agree": 2, "disagree": 0, "too_close_to_tell": 1}}, "HSE06-D3(BJ) against r²SCAN+rVV10": {"on_each_member's_sign": {"agree": 3, "disagree": 0}, "on_each_pair's_order": {"agree": 2, "disagree": 0, "too_close_to_tell": 1}, "mean_difference": -0.243, "mean_absolute_difference_as_percent_of_the_mean_size": 6.3, "mean_absolute_difference_in_changes_between_members_as_percent_of_their_mean_size": 31.0}, "rev-vdW-DF2 against r²SCAN+rVV10": {"on_each_member's_sign": {"agree": 3, "disagree": 0}, "on_each_pair's_order": {"agree": 2, "disagree": 0, "too_close_to_tell": 1}, "mean_difference": 0.54, "mean_absolute_difference_as_percent_of_the_mean_size": 14.0, "mean_absolute_difference_in_changes_between_members_as_percent_of_their_mean_size": 18.3}, "RPBE against r²SCAN+rVV10": {"on_each_member's_sign": {"agree": 3, "disagree": 0}, "on_each_pair's_order": {"agree": 2, "disagree": 0, "too_close_to_tell": 1}, "mean_difference": 1.57, "mean_absolute_difference_as_percent_of_the_mean_size": 40.7, "mean_absolute_difference_in_changes_between_members_as_percent_of_their_mean_size": 19.7}}}, {"quantity": "the reaction energy, in eV", "methods_and_checks": ["Plane-wave PAW DFT on slabs in the DFT code, with no zero-point terms. A learned potential proposed the structures, r²SCAN+rVV10 converged them, and any other method is a single point on those. This sort of step missed our check against measurements. Against 3 measured activation energies of hydrides' and HCl's sticking on Si(001) and Ge(001), with zero-point terms added and the lowest of our mechanisms for each, r²SCAN+rVV10 was off by 0.33 eV on average (98% of their mean size), and too low in each. On the same structures the error was 0.26 eV (77%) in HSE06-D3(BJ), 0.21 eV (62%) in rev-vdW-DF2, 0.19 eV (57%) in RPBE. An apparent activation energy of sticking is only a rough measure of the saddle's energy from the gas. RPBE has no dispersion term, so can put a state that dispersion binds, as it does a large adsorbed molecule, far too high. The methods' agreement is therefore also counted without it."], "members": [{"member": "(000-1)-2×2 with metal adatoms, at an adatom and the nearest rest atom (bare In and bare N)", "note": "Its own record lists a doubt. In its lowest product a bond of the surface's own has opened. In its lowest product a fragment is also bonded to a further atom of the surface, and other members may have missed such a form.", "r²SCAN+rVV10": -4.28, "HSE06-D3(BJ)": -4.78, "rev-vdW-DF2": -3.6, "RPBE": -2.87}, {"member": "(10-10), at two bonded surface atoms (bare In and bare N)", "note": "In its lowest product a fragment is also bonded to a further atom of the surface, and other members may have missed such a form.", "r²SCAN+rVV10": -3.92, "HSE06-D3(BJ)": -3.99, "rev-vdW-DF2": -3.39, "RPBE": -2.35}, {"member": "(11-20), at two bonded surface atoms (bare In and bare N)", "note": "Its own record lists a doubt. In its lowest product a bond of the surface's own has opened. In its lowest product a fragment is also bonded to a further atom of the surface, and other members may have missed such a form. Its reaction energy is for the product in which GaCl₂ goes to the N atom and Cl to the In atom, and its other values are for a path on which GaCl₂ goes to the In atom and Cl to the N atom.", "r²SCAN+rVV10": -2.55, "HSE06-D3(BJ)": -2.66, "rev-vdW-DF2": -2.09, "RPBE": -0.97}], "agreement": {"margin": 0.03, "all methods but RPBE": {"on_each_member's_sign": {"agree": 3, "disagree": 0}, "on_each_pair's_order": {"agree": 3, "disagree": 0}}, "all methods": {"on_each_member's_sign": {"agree": 3, "disagree": 0}, "on_each_pair's_order": {"agree": 3, "disagree": 0}}, "HSE06-D3(BJ) against r²SCAN+rVV10": {"on_each_member's_sign": {"agree": 3, "disagree": 0}, "on_each_pair's_order": {"agree": 3, "disagree": 0}, "mean_difference": -0.227, "mean_absolute_difference_as_percent_of_the_mean_size": 6.3, "mean_absolute_difference_in_changes_between_members_as_percent_of_their_mean_size": 24.9}, "rev-vdW-DF2 against r²SCAN+rVV10": {"on_each_member's_sign": {"agree": 3, "disagree": 0}, "on_each_pair's_order": {"agree": 3, "disagree": 0}, "mean_difference": 0.557, "mean_absolute_difference_as_percent_of_the_mean_size": 15.5, "mean_absolute_difference_in_changes_between_members_as_percent_of_their_mean_size": 12.7}, "RPBE against r²SCAN+rVV10": {"on_each_member's_sign": {"agree": 3, "disagree": 0}, "on_each_pair's_order": {"agree": 3, "disagree": 0}, "mean_difference": 1.52, "mean_absolute_difference_as_percent_of_the_mean_size": 42.4, "mean_absolute_difference_in_changes_between_members_as_percent_of_their_mean_size": 9.8}}}]}